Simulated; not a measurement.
{"property": "capture of carriers at a defect's level", "host": "silicon", "formula": "Si", "space_group": "Fd-3m", "defect": "Ga on a site of Si next to Sn on a site of Si", "symbol": "Ga_Si–Sn_Si", "level": "(0/-1)", "series": ["Capture at the levels of Ga_Si–Sn_Si in silicon", "Capture at the (0/-1) level of Ga_Si in silicon, alone and with a neighbouring defect", "Capture at the (0/-1) level of Sn_Si in silicon, alone and with a neighbouring defect"], "method": "Every value is calculated by DFT, and not measured, in our plane-wave PAW DFT code. Each is under its method's name: the screened hybrid HSE06; DD-r²SCAN, which is r²SCAN with a share of 1/ε∞ = 0.089 of unscreened exact exchange; the middle-range hybrid HISS; or plain r²SCAN, whose gap is too narrow. The cell has 216 sites, on r²SCAN's lattice, with a shifted 2×2×2 k-mesh and smooth cutoffs centred on 300 eV (HSE06 and HISS) and 360 eV (DD-r²SCAN and r²SCAN). Each charge's start came from a search of many sites, shapes and spins in r²SCAN and HSE06, on an earlier build. HSE06 relaxed those starts. To find two states that a downhill path joins, one charge's structure is then given the other charge and relaxed. Each method relaxed both states at those spins, and followed each along the line through the minima, with closed shells kept unpolarised. Lower electronic states were searched for at both minima's structures, and not at the other points. The points take a looser SCF tolerance than the default, which moved a test's energy by under 0.2 meV. Where the carrier leaves its orbital on the defect, the difference of the two curves is extended as a straight line. Levels have Kumagai and Oba's correction (Phys. Rev. B 89, 195205), and count from that method's own band edges. Cross-sections follow Alkauskas, Yan and Van de Walle (Phys. Rev. B 90, 075202), on each method's anharmonic curves. All take HSE06's electron–phonon coupling with the bands within 26 meV of the edge, uncorrected for the cell's charge, and a point charge's Sommerfeld factor at HSE06's harmonic mean mass. That analysis is by our own code. There is no spin–orbit coupling, dispersion term, vibrational entropy or narrowing of the gap by vibrations.", "lab_check": {"result": "This kind missed most of the marks that were set before it was compared with measurements. Only its levels passed. The figures are HSE06's, mostly for Si, Ge and GaN, and no gate oxide or silicon nitride was checked.", "levels": "Passed in HSE06 and DD-r²SCAN, and missed in the other two. 55 of 57 were found, and missed by 0.13 eV on average (10% of the gap), and by up to 0.67. DD-r²SCAN's missed by 0.13, HISS's by 0.18 and r²SCAN's by 0.28. Differences within a host missed by 0.14 eV, which is 90% of their mean size, though those over 0.2 eV had the right sign in 93% of pairs. The only three in oxides (Ga₂O₃ and ZnO) were all about 0.4 eV too shallow (34 to 71% of their depth). HSE06's gaps of GaN and AlN are 8% too narrow, and the other hybrids' 5 to 16% too wide. Oxides' gaps may be further off.", "relaxation_energies": "Missed. 20 were too large by 0.17 eV on average (53% of the measured mean), as an offset and not a factor, and the other hybrids' were larger still. In GaN about 0.07 eV of that comes from how the measured ones are defined. Changes within a host were good to 28%, and those over 0.1 eV had the right sign in 96% of pairs. Ten phonon energies were 37% too low, largely as they leave out the ions beyond the cell.", "light": "Missed. All 16 energies were too low, by 0.45 eV on average (17%; DD-r²SCAN's missed by 12% and HISS's by 11%) and by up to 1.3 in ZnO, though changes over 0.2 eV within a host all had the right sign. Ten widths in GaN were within 11% on average, but their order was unreliable.", "cross_sections": "Missed badly. 30 of 44 got a value. The 16 that release under three times their relaxation energy were off by a median factor of 10, and by up to 10⁵. The other 14 were off by a median factor of about 6,000, and by up to 10¹⁰ or more, nearly all too low, as were all 7 at attractive centres.", "barriers": "Missed. The cross-sections' own had a value for only 11, which missed by 0.02 eV on average, or as much as their size. Of the 16 classical barriers on the curves, 8 were under 0.1 eV, and the rest were 0.12 to 2.3 eV. So a high barrier or a small cross-section here doesn't show that the real capture is slow."}, "known_error": "A random sample, of 69 levels of 25 defects, was repeated in HSE06 in a cell about twice as large, at one k-point. In gaps over 2 eV the levels moved by 0.3% of the gap on average, the relaxation energies by 1.5% of their mean and the barriers by 5% of theirs. In narrower gaps those were 1.3%, 7% and 27%, the last mostly in a few cases. Cross-sections typically moved under twofold, but at worst by over 10⁵ (in Ge). By the later, fuller set of those repeats, about one in nine distances between the minima, and one in seven Huang–Rhys factors, moved by 10% or more. Searching 26 crossings in all coordinates changed their barriers by about 20% of their mean, and lowered 5 by over 0.1 eV. In a small cell, VASP's HSE06 repeated 172 sums of the two relaxation energies to 0.3% of their mean in the wider gaps, and to 0.5% in the narrower. In one more it ended in another electronic state, and was 55% higher. A barrier that rests on an extended curve is rough. Searching 61 defects again, with three times the random moves, found a lower state at 7 of their 183 stable charges (4%).", "definitions": "Q is the mass-weighted distance along the straight line from the higher charge's minimum (x = 0) to the lower's (x = 1). A charge's relaxation energy is its energy at the other's structure above its own minimum. Its phonon energy is from the cell's curvature along Q about that minimum, and its Huang–Rhys factor counts the phonons in its relaxation. A barrier on the curves is the least classical energy at which the two states meet, with the carrier at its band's edge. Tunnelling or a crossing off the line can make a real activation energy far lower, and a repulsive centre's field adds to it. Marcus's is (released − λ)²/4λ, for the mean relaxation energy λ, where the two are within twofold. A capture is inverted if it releases more than the final charge's relaxation energy. Light's energies are vertical ones, between the level and that band's edge. They're given where they lie in the gap and both charges keep the carrier on the defect, and don't show that it glows. A width is at half height, for a Gaussian. It takes one vibration along the line for all those in the cell, and so is narrower than they would give wherever soft and stiff ones both take part. A cross-section is for direct capture by many phonons alone, into one final structure, and is the coefficient over √(3kT/m), with the density-of-states mass. It leaves out capture through excited or hydrogen-like states, other vibrations, Auger capture and light, so a real one can be far larger. The carrier is taken to be in its band, though many oxides trap holes by themselves. A host's atom between the sites, with an empty site beside it, has sometimes just swung aside by about 1 Å, with its bonds whole. A small v is a vacancy.", "notes_with_values_in_HSE06_unless_they_name_another_method": ["Some of these results are doubtful; see the notes after them."], "band_gap_eV": {"HSE06": 1.14, "DD-r²SCAN": 1.15, "HISS": 1.42, "r²SCAN": 0.77}, "level_above_valence_band_eV": {"HSE06": 0.21, "DD-r²SCAN": 0.21, "HISS": 0.32}, "distance_between_the_minima_u½Å": {"HSE06": 1.36, "DD-r²SCAN": 1.23, "HISS": 1.51}, "longest_move_of_an_atom_Å": {"HSE06": 0.07, "DD-r²SCAN": 0.07, "HISS": 0.09}, "states": [{"charge": 0, "net_spin_μB": 1, "structure_in_HSE06": "One Ga lies on a 4-fold site of Si, with 3 Si at 2.37 Å and 1 Sn at 2.69 Å. One Sn lies on a 4-fold site of Si, with 3 Si at 2.53 Å and 1 Ga at 2.69 Å. Those two atoms are 2.69 Å apart.", "relaxation_is_a_rough_one_from_an_extended_curve_in": "HSE06 and DD-r²SCAN", "relaxation_energy_eV": {"HSE06": 0.11, "DD-r²SCAN": 0.1, "HISS": 0.15}, "phonon_energy_meV": {"HSE06": 22, "DD-r²SCAN": 23, "HISS": 23}, "Huang_Rhys_factor": {"HSE06": 5.1, "DD-r²SCAN": 4.5, "HISS": 6.5}}, {"charge": -1, "net_spin_μB": 0, "structure_in_HSE06": "One Ga lies on a 4-fold site of Si, with 3 Si at 2.36 Å and 1 Sn at 2.55 Å. One Sn lies on a 4-fold site of Si, with 3 Si at 2.53 Å and 1 Ga at 2.55 Å. Those two atoms are 2.55 Å apart.", "relaxation_energy_eV": {"HSE06": 0.15, "DD-r²SCAN": 0.13, "HISS": 0.19}, "phonon_energy_meV": {"HSE06": 27, "DD-r²SCAN": 27, "HISS": 28}, "Huang_Rhys_factor": {"HSE06": 5.5, "DD-r²SCAN": 4.6, "HISS": 6.9}}], "electron_capture": {"reaction": "Ga_Si–Sn_Si(0) + e⁻ → Ga_Si–Sn_Si(-1)", "centre": "neutral", "energy_released_eV": {"HSE06": 0.93, "DD-r²SCAN": 0.94, "HISS": 1.1}, "barrier_rests_on_an_extended_curve_in": "HSE06, DD-r²SCAN and HISS", "barrier_on_the_curves_eV": {"HSE06": 0.81, "DD-r²SCAN": 0.95, "HISS": 0.95}, "Marcus's_barrier_eV": {"HSE06": 1.21, "DD-r²SCAN": 1.47, "HISS": 1.26}, "emitted_light_eV": {"HSE06": 0.78, "DD-r²SCAN": 0.81, "HISS": 0.91}, "its_width_at_0_K_eV": {"HSE06": 0.15, "DD-r²SCAN": 0.14, "HISS": 0.17}, "absorbed_light_that_frees_the_carrier_eV": {"HISS": 1.25}, "doubts_on_the_cross_section": "In HSE06 the capture releases over three times its relaxation energy, where one vibration gives far too little, and other routes usually take over.", "direct_multiphonon_cross_section_at_300_K_cm²": {"HSE06": "under 1e-24", "DD-r²SCAN": "under 1e-24", "HISS": "under 1e-24"}, "in_HSE06": {"coupling_eV_per_u½Å": 0.0029, "coupling_taken_at": "Ga_Si–Sn_Si(0)", "Sommerfeld_factor_at_300_K": 1.0}}, "hole_capture": {"reaction": "Ga_Si–Sn_Si(-1) + h⁺ → Ga_Si–Sn_Si(0)", "centre": "attractive", "energy_released_eV": {"HSE06": 0.21, "DD-r²SCAN": 0.21, "HISS": 0.32}, "barrier_rests_on_an_extended_curve_in": "HSE06, DD-r²SCAN and HISS", "barrier_on_the_curves_eV": {"HSE06": 0.03, "DD-r²SCAN": "0.0 to 0.2, by where the extension begins", "HISS": 0.07}, "Marcus's_barrier_eV": {"HSE06": 0.01, "DD-r²SCAN": 0.02, "HISS": 0.03}, "emitted_light_eV": {"HISS": 0.17}, "its_width_at_0_K_eV": {"HISS": 0.13}, "absorbed_light_that_frees_the_carrier_eV": {"HSE06": 0.36, "DD-r²SCAN": 0.34, "HISS": 0.51}, "doubts_on_the_cross_section": "A value over 7.5e-14 cm² passes what s-wave scattering allows at 300 K, so it only shows that the capture is very fast.", "direct_multiphonon_cross_section_at_300_K_cm²": {"HSE06": 3.5e-13, "HISS": 1.5e-13}, "its_range_among_the_hybrids_in_decades": 0.4, "in_HSE06": {"coupling_eV_per_u½Å": 0.051, "coupling_taken_at": "Ga_Si–Sn_Si(0)", "Sommerfeld_factor_at_300_K": 6.9, "coefficient_at_300_K_cm³_per_s": 5.5e-06, "cross_section_cm²": {"150 K": 5.3e-13, "450 K": 2.7e-13}, "its_activation_energy_near_300_K_eV": -0.02}}, "agreement_between_methods": {"the_level_lies": {"in the gap's lower half": "HSE06, DD-r²SCAN and HISS"}, "the_lower_barrier_on_the_curves_is": {"the hole's": "HSE06 and HISS"}, "the_electron's_capture_is": {"inverted": "HSE06, DD-r²SCAN and HISS"}, "the_hole's_capture_is": {"inverted": "HSE06, DD-r²SCAN and HISS"}, "range_of_λ_among_the_hybrids_as_percent_of_its_mean": 41}, "atoms_in_HSE06": {"orbital_that_takes_the_carrier": "By Löwdin's projections at x = 0.5 and one k-point, which can make like atoms differ, it has 20% on Sn1 (mostly p) and 14% on Ga1 (mostly p), and 16% on the half of the atoms that is furthest from the defect.", "bonds_and_near_distances_that_change_most_Å_from_0_to_-1": ["Ga1–Sn1 2.690 → 2.548", "Si1–Si7 2.359 → 2.335", "Si8–Si3 2.359 → 2.335", "Si9–Si2 2.359 → 2.335", "Si5–Si11 2.354 → 2.332", "Si10–Si6 2.354 → 2.332"], "columns": "atom | place at x = 0, in Å from the defect's middle | move to x = 1, in Å | moments at x = 0 and 1, in μB", "nearest_atoms": ["Ga1 | -0.78 0.78 0.78 | 0.04 -0.04 -0.04 | 0.14 0.00", "Sn1 | 0.78 -0.78 -0.78 | -0.04 0.04 0.04 | 0.23 0.00", "Si1 | 0.82 2.01 2.01 | -0.05 0.01 0.01 | 0.03 0.00", "Si2 | -2.01 -0.82 2.01 | -0.01 0.04 0.01 | 0.03 0.00", "Si3 | -2.01 2.01 -0.82 | -0.01 0.01 0.04 | 0.03 0.00", "Si4 | 2.21 0.74 -2.21 | 0.00 -0.05 0.00 | 0.03 0.00", "Si5 | 2.21 -2.21 0.74 | 0.01 0.00 -0.05 | 0.03 0.00", "Si6 | -0.74 -2.21 -2.21 | 0.05 0.00 0.00 | 0.03 0.00", "Si7 | -0.59 3.35 3.35 | 0.00 0.01 0.01 | 0.03 0.00", "Si8 | -3.35 3.35 0.59 | -0.01 0.01 0.00 | 0.03 0.00", "Si9 | -3.35 0.59 3.35 | -0.01 0.00 0.01 | 0.03 0.00", "Si10 | 0.74 -3.50 -3.50 | 0.00 -0.01 -0.01 | 0.03 0.00", "Si11 | 3.50 -3.50 -0.74 | 0.01 -0.01 0.00 | 0.03 0.00"]}, "curves_in_HSE06": {"columns": "x | Q in u½Å | the cell's energy in eV above its own minimum, of Ga_Si–Sn_Si(0) | of Ga_Si–Sn_Si(-1). Brackets mark a point that the curve leaves out, as one charge's electrons are changing their state there or before it, and a dash one that wasn't obtained.", "points": ["-5.17 | -7.04 | 2.558 | (3.684)", "-3.70 | -5.03 | 1.380 | (2.453)", "-2.37 | -3.23 | 0.589 | 1.408", "-1.13 | -1.53 | 0.137 | 0.615", "0.00 | 0.00 | 0.000 | 0.148", "0.25 | 0.34 | 0.007 | 0.085", "0.50 | 0.68 | 0.028 | 0.039", "0.75 | 1.02 | 0.062 | 0.010", "1.00 | 1.36 | (0.091) | 0.000", "1.95 | 2.65 | (0.306) | 0.158", "2.82 | 3.84 | – | 0.635", "3.62 | 4.93 | – | 1.439", "4.39 | 5.97 | – | 2.648"]}, "host_crystal": {"primitive_cell_Å": ["0.0000 2.7221 -2.7221", "-2.7221 -2.7221 0.0000", "0.0000 2.7221 2.7221"], "supercell_matrix": [[-3, -6, -3], [-3, 0, 3], [-3, 0, -3]], "nearest_image_Å": 16.3, "means_over_directions_in_HSE06": {"optical_permittivity": 11.22, "static_permittivity": 11.2}, "masses_of_one_band_and_valley_in_HSE06": {"electron": {"density_of_states": 0.32, "harmonic_mean": 0.26}, "hole": {"density_of_states": 0.57, "harmonic_mean": 0.22}}}, "notes_on_the_results": {"notes_with_values_in_HSE06_unless_they_name_another_method": ["In the search for starts this pair at -1 lay above its separated parts at every Fermi level, so there it isn't bound, and would last only while they can't move.", "In DD-r²SCAN the range of the hole's barrier includes an extension from a point at which two orbitals seem to mix, which tends to be too high.", "In DD-r²SCAN the curves leave out one or more points at or between the minima, from where the energy or slope breaks from their trend, so barriers beyond that are less sure.", "In r²SCAN a carrier spread over the cell on relaxing, so there are no values."]}, "run_times": ["HSE06 relaxation and search for lower electronic states in our DFT code, 3 runs (216 atoms): 25 to 36 s each on one H100.", "HSE06 in our DFT code: both charges' relaxations, the points of both curves, and the searches for lower electronic states (216 atoms): 345 s on one H100.", "HSE06 relaxation of the perfect supercell, and band edges in the primitive cell, in our DFT code (216 atoms): 23 s on one H200.", "HSE06 electron–phonon couplings with the band edges in our DFT code (216 atoms): 214 s on one H100.", "DD-r²SCAN in our DFT code: both charges' relaxations, the points of both curves, and the searches for lower electronic states (216 atoms): 455 s on one H100.", "DD-r²SCAN relaxation of the perfect supercell, and band edges in the primitive cell, in our DFT code (216 atoms): 19 s on one H200.", "HISS in our DFT code: both charges' relaxations, the points of both curves, and the searches for lower electronic states (216 atoms): 289 s on one H100.", "HISS relaxation of the perfect supercell, and band edges in the primitive cell, in our DFT code (216 atoms): 29 s on one H100.", "r²SCAN in our DFT code: both charges' relaxations, the points of both curves, and the searches for lower electronic states (216 atoms): 2,582 s on 32 vCPUs (Intel Xeon).", "r²SCAN relaxation of the perfect supercell, and band edges in the primitive cell, in our DFT code (216 atoms): 34 s on 32 vCPUs (AMD EPYC)."]}